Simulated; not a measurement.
{"material": "amorphous Si₅₀La₄₀B₁₀ oxide", "nominal_atomic_percent": {"B": 3.64, "La": 14.55, "O": 63.64, "Si": 18.18}, "how_its_cells_were_made": "The learned potential PET-MAD-S 1.6 cooled 6 melts of about 99 atoms (starting temperature 4000 to 4400 K) at 110 to 120 K/ps, with its pressure corrected to DFT's, to 45% of their starting temperature, and then to 300 K in a few ps. VASP, in r²SCAN+rVV10 without spin, then relaxed each glass's atoms and volume at 0 K. Springs kept the hot anions from pairing. So fast a quench leaves more disorder than a real glass has, and the composition may really crystallise or unmix.", "cell": "Number 1 of 6. One cell's values scatter about the glass's.", "atoms_in_the_cell": {"B": 4, "La": 14, "O": 63, "Si": 18}, "structure": {"method": "A learned potential's quench, last relaxed in r²SCAN+rVV10 by our DFT code.", "cubic_cell_side_angstrom": 11.183, "positions_angstrom": {"B": [[6.73, 4.16, 2.4], [8.57, 6.76, 10.29], [5.84, 5.17, 6.18], [6.04, 2.36, 1.02]], "La": [[4.41, 7.78, 8.78], [11.12, 1.39, 8.18], [3.35, 6.73, 5.04], [1.35, 1.91, 1.19], [9.03, 3.76, 0.44], [7.03, 7.33, 3.4], [8.64, 11.01, 2.57], [11.18, 7.93, 3.35], [0.81, 5.73, 0.47], [2.86, 4.08, 8.42], [3.97, 2.72, 4.08], [7.29, 0.08, 8.15], [8.99, 7.02, 6.91], [7.54, 2.79, 5.15]], "O": [[10.91, 0.62, 5.69], [3.57, 1.07, 2.19], [3.29, 10.3, 8.96], [7.32, 5.28, 1.99], [6.43, 5.85, 7.3], [4.23, 5.62, 0.99], [6.04, 10.38, 5.96], [0.18, 4.99, 4.91], [0.87, 3.42, 7.04], [8.86, 8.52, 2.05], [0.61, 10.42, 8.54], [9.25, 6.47, 4.59], [6.67, 9.92, 3.37], [2.02, 0.2, 4.46], [9.91, 10.2, 0.47], [9.48, 5.85, 10.63], [1.19, 5.66, 9.27], [5.74, 1.16, 4.31], [2.73, 6.47, 7.44], [8.76, 8.1, 10.58], [4.21, 10.1, 4.15], [5.62, 3.83, 6.27], [2.72, 4.37, 5.46], [9.75, 3.18, 9.29], [5.55, 5.94, 5.1], [4.61, 8.19, 6.5], [11.1, 0.84, 2.94], [0.03, 3.67, 0.87], [4.67, 7.42, 2.9], [8.5, 0.63, 4.78], [0.06, 7.23, 7.32], [7.23, 8.07, 5.65], [5.88, 3.9, 3.42], [2.57, 1.7, 8.47], [2.69, 3.92, 10.8], [8.32, 2.15, 7.34], [1.92, 8.16, 9.11], [2.16, 9.68, 2.38], [2.21, 6.53, 2.62], [6.43, 8.94, 8.1], [9.07, 10.21, 6.9], [9.1, 0.32, 9.47], [9.04, 1.36, 0.76], [7.25, 3.91, 9.12], [3.52, 1.04, 10.78], [5.93, 0.99, 0.89], [1.97, 8.69, 4.69], [2.99, 3.64, 2.16], [11.12, 7.94, 0.9], [0.14, 1.07, 10.6], [4.29, 10.08, 0.81], [4.93, 5.44, 9.29], [5.2, 0.94, 8.71], [1.76, 9.95, 11.01], [3.16, 7.84, 0.61], [7.09, 2.9, 1.71], [8.86, 4.7, 7.13], [9.96, 9.7, 4.35], [5.1, 3.19, 0.52], [7.4, 6.5, 9.55], [10.55, 5.75, 2.53], [1.17, 2.56, 4.51], [9.14, 3.81, 3.86]], "Si": [[4.35, 0.52, 0.91], [6.1, 8.83, 6.5], [3.76, 4.08, 0.81], [9.68, 8.6, 0.65], [10.02, 5.15, 3.93], [2.63, 9.96, 3.96], [9.56, 10.78, 5.5], [9.85, 0.47, 10.86], [2.81, 9.4, 0.92], [1.32, 6.87, 8.21], [0.61, 1.02, 4.37], [3.69, 0.75, 9.15], [8.62, 3.52, 8.2], [1.76, 9.78, 9.37], [3.61, 6.84, 1.87], [6.48, 5.31, 8.86], [5.7, 10.73, 4.37], [1.17, 3.87, 5.54]]}}, "density": {"method": "The volume that VASP's r²SCAN+rVV10 gave after the learned potential's quench.", "known_error": "It was 4% from the measured density (root mean square) in 45 oxide glasses and dense films.", "g_per_cm3": 4.16}, "thermal_conductivity": {"method": "Calculated by the harmonic theory of Allen and Feldman, in r²SCAN+rVV10 without spin, by our plane-wave PAW DFT code. That relaxed the cell's atoms again at its volume, to 0.003 eV/Å, and found its force constants by perturbation theory, at 500 eV and Γ. They were interpolated to 4×4×4 wavevectors, with the long-ranged forces of the Born charges. A mode's diffusivity sums its couplings to the others by the heat flux, and we gave that sum's delta function a Gaussian's standard deviation of 1.2 meV, which is four spacings of the lower half of the modes. The modes have Bose–Einstein statistics, and the structure is frozen at every temperature. Anharmonicity, the long free paths of sound waves, any electrons' heat and a film's interfaces are left out.", "known_error": "It usually reads low, and it failed its check on films. For about 55 bulk oxide glasses at room temperature, it gave a median 0.8 of the measured value, and 0.65 to 1.1 for eight in ten. About a quarter of those were measured as diffusivities, which we multiplied by our own heat capacities. For 19 oxide and nitride films the median was 0.8 too, but that range was 0.5 to 1.6, and it predicted the changes between one laboratory's films no better than assuming none. In–Zn and In–Ga–Zn oxides read 0.45 to 0.75, and no oxide of Hf or Zr could be checked. Other temperatures are nearly unchecked, and the cold values can be much lower still, as Si₃N₄'s was at 100 K.", "cautions": ["Some of these results are doubtful; see the notes after them."], "at_300_k_w_per_m_k": 0.583, "along_x_y_and_z_at_300_k_w_per_m_k": [0.544, 0.717, 0.487], "by_temperature_w_per_m_k": {"100 K": 0.334, "150 K": 0.433, "200 K": 0.5, "250 K": 0.548, "300 K": 0.583, "400 K": 0.63, "500 K": 0.66, "600 K": 0.679}, "notes_on_the_results": {"cautions": ["In this cell, some interpolated modes away from Γ are imaginary, and are left out."]}}, "dielectric_response": {"method": "Perturbation theory in r²SCAN+rVV10 by our DFT code, on a shifted 2×2×2 mesh, with the ions' part from the harmonic modes at Γ. One soft mode can dominate that part in a cell.", "known_error": "These weren't themselves checked against measurements. In 356 oxide cells both constants were a median 2% above those of a method in VASP, whose static constant erred by about 25% against measured oxides. That one was 1.6 to 1.8 times too high for five of nine films with much La or Zr, and only 0.4 to 0.6 of the four highest measured constants, those of Nb₂O₅, SrTa₂O₆, LaLuO₃ and a bismuth borate.", "electronic_dielectric_constant": 3.03, "static_dielectric_constant": 11.8, "mean_born_charges_e": {"B": 2.13, "La": 4.0, "O": -1.95, "Si": 3.23}}, "run_times": ["r²SCAN+rVV10 relaxation, perturbation theory with a field and Allen–Feldman sums in our DFT code (99 atoms): 557 s on 16 vCPUs (AMD EPYC)."]}